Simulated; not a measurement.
{"formula": "Sr2AgGa5", "space_group": "Cmcm", "property": "relaxed structure and formation energy", "method": {"name": "r²SCAN", "program": "dft", "known_error": "On alloys and other crystals with few anions or none in our tests, it missed measured formation enthalpies by 0.05 eV per atom and volumes by 1.5% on average. Its competing phases and elements may have used any of our builds. Put on one zero, their energies agreed within 0.13 meV per atom in nine of ten, but about one magnetic run in fifty ended in another state."}, "notes": ["A learned potential took the relaxation's first steps, and DFT finished it. No distortion of lower symmetry was looked for, except any that an order of spins or orbitals brings, so the crystal may be unstable against one.", "The hull is built from a list of measured and predicted phases of these elements, in the same method. Most of those were relaxed by a learned potential and then loosely by DFT, which in a few left the potential's cell as it was.", "In our tests the cohesive energies of 22 transition metals missed by 0.4 eV per atom on average, and a compound carries its elements' errors in proportion.", "The states at the Fermi level are averaged over about 0.1 eV.", "A label such as Sr1 counts that element's sites, in the structure's order.", "The formation energy is relative to fcc Sr (ferromagnetic in r²SCAN, unlike the real metal; the moments lower that metal by about 8 meV per Sr atom), fcc Ag and α-Ga.", "Our list of phases has no other structure of this formula, so none was compared."], "structure": {"cell": {"a": 4.424, "b": 17.413, "c": 9.305}, "sites": [["Sr", "4a", 0, 0, 0], ["Sr", "4c", 0, 0.2027, 0.25], ["Ag", "4c", 0, 0.5595, 0.25], ["Ga", "4c", 0, 0.4093, 0.25], ["Ga", "8f", 0, 0.1885, 0.6083], ["Ga", "8f", 0, 0.3522, 0.515]], "relaxed_in": "r²SCAN", "before_relaxation": {"source": "a calculated one from the Alexandria database", "space_group": "Cmcm", "cell": {"a": 4.481, "b": 17.508, "c": 9.43}, "sites": [["Sr", "4a", 0, 0, 0], ["Sr", "4c", 0, 0.2017, 0.25], ["Ag", "4c", 0, 0.5577, 0.25], ["Ga", "4c", 0, 0.4065, 0.25], ["Ga", "8f", 0, 0.1908, 0.6073], ["Ga", "8f", 0, 0.3522, 0.5179]]}}, "values": {"formation_energy_eV_per_atom": -0.437, "energy_above_hull_meV_per_atom": 56, "cohesive_energy_eV_per_atom": 3.02, "band_gap_eV": 0.0, "states_at_fermi_level_per_eV_per_atom": 0.34, "unenhanced_sommerfeld_coefficient_mJ_per_K2_per_mol_of_atoms": 0.8, "density_g_per_cm3": 5.85, "volume_Å3_per_atom": 22.4, "magnetic_order": "none", "dimensions_of_bonding": 3, "is_polar": false, "nearest_neighbours_Å": {"Ga–Ga": 2.59, "Ag–Ga": 2.62, "Sr–Ga": 3.2, "Sr–Ag": 3.33}, "neighbours": {"Sr1": "4 Ag at 3.37 Å and 10 Ga (4 at 3.40, 2 at 3.43 and 4 at 3.58 Å)", "Sr2": "13 Ga at 3.20 to 3.60 Å and 2 Ag at 3.33 Å", "Ag": "3 Ga (1 at 2.62 and 2 at 2.67 Å) and 6 Sr (2 at 3.33 and 4 at 3.37 Å)", "Ga1": "1 Ag at 2.62 Å, 6 Ga (2 at 2.66 and 4 at 3.09 Å) and 5 Sr (4 at 3.58 and 1 at 3.60 Å)", "Ga2": "6 Ga (3 at 2.59 to 2.64 and 3 at 2.98 to 3.09 Å) and 4 Sr (2 at 3.20, 1 at 3.34 and 1 at 3.43 Å)", "Ga3": "4 Ga (2 at 2.59, 1 at 2.66 and 1 at 2.98 Å), 1 Ag at 2.67 Å and 5 Sr (2 at 3.25, 2 at 3.40 and 1 at 3.59 Å)"}, "lowest_mixture_of_other_formulas": [{"formula": "SrAgGa3", "space_group": "I-4m2", "share_of_atoms": 0.625, "formation_energy_eV_per_atom": -0.428, "structure_is_by_analogy": true}, {"formula": "SrGa2", "space_group": "P6/mmm", "share_of_atoms": 0.375, "formation_energy_eV_per_atom": -0.602, "structure_is_from": "the Materials Project"}], "energy_above_that_mixture_meV_per_atom": 56}, "notes_on_the_results": {"notes": ["No moments survive from a start with parallel spins."]}, "run_times": {"relaxation_and_ground_state": ["The learned potential PET-MAD, first guess at the structure, which DFT may not use (16 atoms): 13 s on 4 vCPUs (Intel Xeon).", "r²SCAN single point, 2 runs (16 atoms): 15 s (120 k-points, light settings) and 43 s (45 k-points, spin-polarised) on 4 vCPUs (Intel Xeon).", "r²SCAN single point, 2 runs (16 atoms): 11 s (120 k-points, spin-polarised, light settings) and 15 s (270 k-points) on 16 vCPUs (AMD EPYC).", "r²SCAN relaxation (16 atoms, 108 k-points, 5 steps): 16 s on 16 vCPUs (Intel Xeon).", "r²SCAN single point with band energies (16 atoms, 144 k-points, bands at 142 k-points): 29 s on 16 vCPUs (Intel Xeon).", "Together these used 24 vCPU-minutes."]}}